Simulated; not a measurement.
{"formula": "SrNiO3", "space_group": "P6_3/mmc", "property": "thermal expansion", "method": {"name": "harmonic phonons by finite displacements in r²SCAN+U", "program": "Our DFT code for the forces and phonopy 4.13 for the interpolation, with our own scripts for the force constants and sums", "known_error": "In our tests of r²SCAN, 11 of 136 crystals with a measured structure had an imaginary mode, and in 7 crystals whose lowest mode was at 20i to 73i cm⁻¹, VASP's lay within 9 cm⁻¹ of it."}, "notes": ["The remaining notes are on the crystal's structure and ground state.", "In a compound of low-spin Fe, Co or Ni without moments, the gap in r²SCAN+U can be too wide as well as too narrow."], "caution": "Some of these results are doubtful; see the notes after them.", "structure": {"cell": {"a": 5.379, "c": 4.735}, "sites": [["Sr", "2c", "1/3", "2/3", 0.25], ["Ni", "2a", 0, 0, 0], ["O", "6h", 0.8459, 0.6918, 0.25]], "relaxed_in": "r²SCAN+U (U = 2.4 eV on Ni)", "starting_structure": "a calculated one from the Materials Cloud three-dimensional crystals database, as copied in the data set Massive Atomic Diversity"}, "values": {"mean_linear_expansion_at_300_K_1e-6_per_K": null}, "ground_state": {"method": "r²SCAN+U", "program": "our DFT code", "energy_above_hull_meV_per_atom": 17, "magnetic_order": "none"}, "notes_on_the_results": {"notes": ["No expansion was calculated, since the quasi-harmonic approximation needs every phonon to be real.", "There are imaginary modes at 3 of the 6 wavevectors that were calculated. The lowest calculated mode is 68i cm⁻¹ at M. It has 51% of its kinetic energy on Ni and 49% on O, and moves the atoms mostly along c. O moves furthest. So the crystal would distort at 0 K, unless zero-point motion prevents it. Heat can make such a structure stable, which harmonic phonons can't show.", "The remaining notes are on the crystal's structure and ground state.", "The crystal lies 17 meV per atom above another structure of this formula, one from our own calculations in space group Pnma."]}, "run_times": {"this_property": ["Our DFT code, r²SCAN+U single point (10 atoms, 288 k-points): 11 s on 4 vCPUs (AMD EPYC).", "Our DFT code, r²SCAN+U single point, 26 runs: from 10 s (10 atoms, 288 k-points) to 49 s (40 atoms, 72 k-points) on 16 vCPUs (AMD EPYC), summing to 9.9 min.", "Our DFT code, r²SCAN+U DFPT permittivity and Born charges with their ground state (10 atoms, 150 k-points, 6×6×6 k-mesh for the field's response in a reduced basis, 10×10×10 k-mesh for the sum of the electric susceptibility): 2.7 min on 4 vCPUs (AMD EPYC).", "phonopy, phonon spectrum and thermal properties from given force constants (10 atoms): 2 s on 4 vCPUs (Intel Xeon).", "phonopy, phonon density of states from given force constants (10 atoms): 2 s on 4 vCPUs (Intel Xeon).", "Together these used 2.8 vCPU-hours."]}}